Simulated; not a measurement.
{"formula": "K2La2US6", "space_group": "C2/m", "property": "Bader charges", "method": {"name": "r²SCAN+rVV10, with Bader's analysis of the density", "program": "our DFT code", "known_error": "In our tests on over 100 crystals, our DFT code's and VASP's mean charges of an element differed by 0.01 e in the median, and by about 0.3 e at most, in perchlorates, where our DFT code's match a calculation with all the electrons."}, "notes": ["A Bader charge is not an oxidation state: in a salt it's usually smaller, and in an alloy it also counts how the atoms share the space.", "Our own script averages the atoms' charges, and gives any maximum of the density on a bond between two like atoms of a non-metal or metalloid to those atoms.", "The values leave out spin–orbit coupling.", "The remaining notes are on the crystal's structure and ground state.", "A partly filled 5f shell has several states in r²SCAN, and a calculation can end in one that is up to 0.1 eV per atom above the lowest, with another gap and another ranking of the magnetic orders.", "The ground state's moments on uranium are the spins alone, without the orbital moments that spin–orbit coupling brings. The real moments on uranium, and their order, may be quite different, or they may vanish.", "r²SCAN puts the filled 5f levels of uranium too high and the empty ones too low, so the real gap may be much wider than r²SCAN's.", "With spin–orbit coupling a gap in r²SCAN+rVV10 is usually too narrow, so it needn't be nearer the real one than the gap without.", "r²SCAN+rVV10 can choose the wrong magnetic order, or give one to a crystal that really has none."], "caution": "The crystal's structure or ground state is in some doubt; see the notes after the results.", "structure": {"cell": {"a": 7.31, "b": 12.549, "c": 7.687, "beta": 108.55}, "sites": [["K", "4g", 0, 0.17, 0], ["La", "4h", 0, 0.3345, 0.5], ["U", "2c", 0, 0, 0.5], ["S", "4i", 0.2428, 0, 0.298], ["S", "8j", 0.2247, 0.1608, 0.702]], "relaxed_in": "r²SCAN+rVV10", "starting_structure": "a calculated one from the Alexandria database"}, "values": {"mean_charges_e": {"K": 0.82, "La": 1.92, "U": 2.14, "S": -1.27}, "mean_basin_volumes_Å3": {"K": 22.2, "La": 21.5, "U": 19.9, "S": 36.0}}, "ground_state": {"method": "r²SCAN+rVV10", "program": "our DFT code", "energy_above_hull_meV_per_atom": 61, "magnetic_order": "antiferromagnetic", "kind_of_order_is_decided_in_this_method": false}, "notes_on_the_results": {"notes": ["The basins leave out 3% of the cell, where the density is under 0.001 electrons per bohr³.", "The remaining notes are on the crystal's structure and ground state.", "The magnetic order is undecided, since the lowest states are too close to rank with confidence.", "The gap depends on the order: in r²SCAN+rVV10 and on the same k-points, another state, with a net moment of 2.0 μB per formula unit, has a gap that is 0.10 eV narrower.", "In its magnetic order, a distortion strains the crystal by up to 0.2%, which is averaged out in the structure that is given."]}, "run_times": {"this_property": ["Our DFT code, r²SCAN+rVV10 single point with Bader charges (22 atoms, 60 k-points, spin-polarised): 8.4 min on 16 vCPUs (Intel Xeon)."]}}